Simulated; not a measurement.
{"material": "amorphous SiO₂/largely crystalline HfO₂ with an oxide layer of 50% Rb and 50% Tb", "family": "dipole layers between amorphous silica and largely crystalline hafnia", "design": {"dopant": "Rb", "codopant": "Tb", "share": 50}, "added_cations_1e14_per_cm2": {"Rb": 3.63, "Tb": 3.63}, "method": "Learned potentials made this structure. NEP89 quenched the two films, and PET-MAD relaxed them, and then, with every mass set to 25 u, melted the middle of the stack at 5000 K, held it at 3200 K for 4.5 ps, cooled it to 1400 K in 9 ps and then to 100 K, and relaxed it. r²SCAN in our DFT code at 500 eV (PAW, Γ point, dipole correction) then relaxed it for up to 12 steps, towards 0.12 eV/Å. Atoms tagged 0 stayed where the potentials put them, and those tagged 2 moved as one body. The undoped stacks' and crystalline oxides' values were calculated beforehand in our DFT code, with the same PAW files. A threshold shift is the vacuum step of a blank, which is the same stack with a layer of HfO₂, less this stack's. The learned potential is poor for open 4f shells, so it melted Y in place of Tb, and only the DFT relaxation tells the two apart. There Tb is trivalent, with its 4f electrons held in the core, so their levels are left out of the gap.", "check_against_measurements": "This method missed its check: for six elements, differences between mean shifts were 0.32 V off, where 0.25 was allowed and predicting no change gives 0.44. That supports a large change's direction, and not its size. The other quantities are unchecked. No measured shift was compared for Rb. No measured shift was compared for Tb.", "limits": "There is no silicon channel, gate metal or fixed charge, and the layer was put at the interface by hand. The potentials have no explicit long-range electrostatics. PET-MAD's energies favour large dipoles more than r²SCAN's do, so it probably exaggerates differences between layers. The slab's free faces can set its gap. The melt's height is fixed by an assumed volume for each oxide, which the added thickness mostly repeats.", "note": "This is one small glass. Its step scatters from glass to glass by 0.6 to 1.2 V, depending on the layer, so only the mean of many is a prediction. A state's shares are as our DFT code divides it among the atoms, and another division would give other shares.", "caution": "Some of these results are doubtful; see the notes after them.", "zero_of_the_shifts": "The blank only adds HfO₂ to HfO₂, which should shift nothing, yet its vacuum step lies 0.26 ± 0.05 V from that of the stack with no layer, for an unknown cause. So the zero of these shifts is unsure by about that much, and those from the blank were mostly more negative than the measured ones.", "threshold_shift_of_all_cells_V": {"mean": -1.155, "standard_error": 0.095, "cells": 125, "mean_from_the_stack_with_no_layer": -0.887}, "r2SCAN": {"vacuum_step_hafnia_less_silica_eV": -0.787, "slab_gap_eV": 3.979, "highest_filled_state_shares": {"O": 0.96, "Si": 0.0, "Hf": 0.04, "Rb": 0.0, "Tb": 0.0}, "lowest_empty_state_shares": {"O": 0.54, "Si": 0.01, "Hf": 0.29, "Rb": 0.09, "Tb": 0.07}, "threshold_shift_V": -1.119, "largest_force_left_eV_per_angstrom": 0.061, "dopants": {"Rb": {"effective_coordination_number": 6.67, "oxygen_bond_angstrom": 2.941, "share_of_its_oxygens_on_Si": 0.29, "share_of_its_oxygens_on_Hf": 0.71}, "Tb": {"effective_coordination_number": 5.31, "oxygen_bond_angstrom": 2.271, "share_of_its_oxygens_on_Si": 0.53, "share_of_its_oxygens_on_Hf": 0.53}}, "Si_O_Si_bridges": 44, "oxygens_on_one_Si": 8, "O_O_bonds": 0}, "structure_from_the_learned_potentials": {"cell_angstrom": [10.5, 10.5, 29.0], "elements": "O O O O O Si O Si O O O O Si O Si O Si O Si O O O O Si O Si Si Si O Si O O O Si O Si Si O Si Si O O Si O O Si O Si O O O O O O O Si Si O O O O Si O O O O O O Si O O Si O Hf O O O O Hf Hf O O Hf O O Hf O O Hf O Hf O O O O O Hf O Hf O O O O O O O Hf O O O Hf Hf Hf O O Hf O Hf Hf O O O Hf Hf Hf O O O O O O Hf Hf Hf O O Hf O O O O O O Hf O Rb O O O Tb O Tb O O Rb Rb O Rb Tb Tb", "tags": "0001011101010110011000000001011011100000001011011100110001011111101111011222212112112211212122221211222212212112211212122211112221121112111112121111111111111111", "positions_angstrom": [[1.98, 3.914, 7.8], [7.871, 2.614, 7.918], [5.545, 5.747, 6.422], [4.18, 7.464, 9.329], [4.013, 0.08, 5.842], [10.412, 1.001, 10.98], [3.471, 4.019, 10.724], [0.616, 6.372, 10.962], [9.98, 6.447, 5.04], [9.072, 1.269, 10.094], [4.756, 4.007, 8.19], [5.874, 0.324, 12.01], [0.583, 4.335, 8.53], [6.058, 8.835, 10.381], [3.178, 8.002, 10.495], [0.914, 9.46, 8.78], [7.845, 2.907, 6.303], [10.335, 1.967, 12.276], [2.033, 0.009, 9.35], [8.814, 4.104, 5.782], [8.344, 1.584, 5.468], [6.611, 7.559, 8.099], [1.002, 4.284, 5.386], [5.262, 9.753, 6.458], [1.362, 9.98, 6.266], [8.335, 0.04, 5.99], [10.143, 5.045, 5.881], [9.571, 8.794, 11.848], [5.351, 8.254, 5.835], [7.211, 4.242, 11.413], [4.252, 2.299, 12.569], [2.798, 0.661, 8.094], [0.768, 5.93, 12.513], [6.585, 9.36, 11.814], [6.285, 8.407, 13.055], [9.176, 7.733, 5.679], [5.084, 4.227, 6.62], [10.095, 8.07, 6.975], [2.203, 3.553, 6.212], [0.196, 9.522, 7.331], [6.27, 3.27, 6.052], [4.989, 9.603, 8.045], [5.597, 1.863, 11.716], [9.394, 0.018, 7.245], [6.792, 2.845, 12.19], [4.825, 3.777, 9.79], [2.123, 1.965, 5.907], [3.415, 3.699, 12.339], [8.166, 9.511, 11.556], [5.924, 4.744, 10.513], [6.756, 10.362, 6.329], [8.835, 9.25, 5.061], [1.774, 7.269, 10.313], [3.688, 7.81, 11.984], [10.26, 2.956, 8.702], [2.582, 0.539, 6.494], [6.294, 7.138, 6.552], [2.994, 9.634, 10.305], [7.734, 7.048, 5.871], [3.895, 4.921, 13.293], [8.317, 3.797, 10.293], [0.548, 2.688, 13.529], [7.605, 5.342, 12.492], [1.936, 3.377, 12.963], [1.337, 1.214, 10.203], [10.331, 5.324, 7.483], [5.276, 2.228, 10.145], [0.556, 5.082, 9.968], [8.791, 2.648, 9.256], [10.222, 3.915, 14.223], [3.7, 4.014, 5.804], [5.494, 8.367, 8.978], [0.024, 6.369, 15.368], [1.868, 7.169, 22.432], [5.366, 0.486, 23.96], [0.118, 0.799, 22.133], [5.365, 3.293, 23.898], [3.518, 1.233, 18.395], [8.869, 1.919, 22.427], [7.252, 0.898, 19.549], [6.618, 0.088, 15.156], [1.866, 0.486, 23.955], [6.736, 1.64, 16.373], [8.871, 7.317, 20.306], [5.37, 8.546, 23.906], [5.369, 7.17, 22.436], [4.285, 4.706, 19.062], [4.851, 2.559, 16.606], [3.619, 9.835, 23.531], [7.508, 7.71, 17.881], [0.12, 9.837, 23.529], [2.551, 10.066, 16.091], [3.618, 0.8, 22.14], [8.868, 5.734, 23.957], [5.363, 5.732, 23.959], [7.122, 8.578, 21.954], [0.088, 8.372, 19.773], [0.118, 6.052, 22.138], [3.413, 10.449, 19.883], [5.439, 7.062, 20.221], [1.866, 5.733, 23.953], [3.618, 6.053, 22.137], [1.864, 3.293, 23.892], [7.117, 6.054, 22.144], [1.774, 7.125, 20.263], [3.611, 3.323, 21.942], [0.115, 4.582, 23.522], [3.024, 6.561, 17.543], [0.118, 8.573, 21.951], [9.312, 4.803, 17.341], [10.186, 3.314, 16.328], [3.614, 4.583, 23.524], [5.367, 1.919, 22.43], [3.001, 7.253, 14.845], [6.755, 2.535, 18.371], [7.119, 9.836, 23.536], [3.69, 8.766, 18.728], [1.867, 1.918, 22.424], [7.034, 8.142, 19.802], [1.871, 8.544, 23.901], [8.867, 3.295, 23.896], [0.113, 3.324, 21.939], [4.765, 2.847, 18.745], [3.541, 6.652, 19.407], [0.19, 1.096, 19.585], [1.932, 1.677, 20.361], [7.116, 3.327, 21.944], [7.118, 0.804, 22.146], [8.87, 8.545, 23.909], [8.083, 7.466, 15.408], [5.339, 1.682, 20.296], [7.116, 4.584, 23.528], [6.924, 8.928, 16.198], [3.298, 8.304, 16.592], [5.201, 8.095, 15.996], [8.873, 0.487, 23.957], [9.332, 6.729, 16.883], [7.296, 0.097, 17.598], [8.401, 2.478, 15.878], [6.04, 9.822, 19.815], [1.687, 3.81, 16.138], [3.627, 8.577, 21.95], [1.434, 9.903, 19.61], [8.869, 7.172, 22.437], [9.751, 8.414, 13.374], [8.657, 4.569, 20.001], [0.044, 7.887, 17.852], [0.127, 9.96, 11.448], [0.888, 1.672, 14.738], [9.245, 6.332, 13.541], [9.241, 9.985, 19.57], [2.544, 1.721, 16.43], [8.911, 1.905, 20.255], [9.768, 7.362, 11.012], [10.194, 9.934, 15.606], [2.767, 10.239, 13.12], [0.358, 1.857, 17.704], [5.795, 5.352, 16.596], [1.821, 5.395, 14.553], [4.757, 6.993, 13.523]]}, "structure_after_r2SCAN": {"cell_angstrom": [10.5, 10.5, 29.0], "elements": "O O O O O Si O Si O O O O Si O Si O Si O Si O O O O Si O Si Si Si O Si O O O Si O Si Si O Si Si O O Si O O Si O Si O O O O O O O Si Si O O O O Si O O O O O O Si O O Si O Hf O O O O Hf Hf O O Hf O O Hf O O Hf O Hf O O O O O Hf O Hf O O O O O O O Hf O O O Hf Hf Hf O O Hf O Hf Hf O O O Hf Hf Hf O O O O O O Hf Hf Hf O O Hf O O O O O O Hf O Rb O O O Tb O Tb O O Rb Rb O Rb Tb Tb", "tags": "0001011101010110011000000001011011100000001011011100110001011111101111011222212112112211212122221211222212212112211212122211112221121112111112121111111111111111", "positions_angstrom": [[1.98, 3.914, 7.8], [7.871, 2.614, 7.918], [5.545, 5.747, 6.422], [4.152, 7.432, 9.238], [4.013, 0.08, 5.842], [10.397, 0.883, 10.924], [3.46, 3.836, 10.658], [0.665, 6.304, 10.971], [9.98, 6.447, 5.04], [9.09, 1.163, 9.996], [4.756, 4.007, 8.19], [5.895, 0.164, 12.007], [0.583, 4.335, 8.53], [6.046, 8.74, 10.365], [3.198, 7.946, 10.451], [0.914, 9.46, 8.78], [7.845, 2.907, 6.303], [10.252, 1.806, 12.236], [2.055, -0.02, 9.35], [8.814, 4.104, 5.782], [8.344, 1.584, 5.468], [6.611, 7.559, 8.099], [1.002, 4.284, 5.386], [5.262, 9.753, 6.458], [1.362, 9.98, 6.266], [8.335, 0.04, 5.99], [10.143, 5.045, 5.881], [9.58, 8.704, 11.836], [5.351, 8.254, 5.835], [7.186, 4.086, 11.43], [4.212, 2.06, 12.474], [2.798, 0.661, 8.094], [0.855, 5.801, 12.487], [6.613, 9.211, 11.795], [6.383, 8.183, 12.983], [9.176, 7.733, 5.679], [5.084, 4.227, 6.62], [10.095, 8.07, 6.975], [2.203, 3.553, 6.212], [0.196, 9.522, 7.331], [6.27, 3.27, 6.052], [4.989, 9.603, 8.045], [5.588, 1.682, 11.657], [9.394, 0.018, 7.245], [6.753, 2.682, 12.174], [4.835, 3.648, 9.761], [2.123, 1.965, 5.907], [3.401, 3.469, 12.256], [8.183, 9.408, 11.498], [5.916, 4.604, 10.519], [6.756, 10.362, 6.329], [8.835, 9.25, 5.061], [1.766, 7.258, 10.314], [3.766, 7.688, 11.906], [10.26, 2.956, 8.702], [2.582, 0.539, 6.494], [6.294, 7.138, 6.552], [3.022, 9.584, 10.283], [7.734, 7.048, 5.871], [3.928, 4.654, 13.222], [8.328, 3.68, 10.336], [0.583, 2.42, 13.467], [7.549, 5.175, 12.526], [1.914, 3.165, 12.842], [1.346, 1.16, 10.217], [10.331, 5.324, 7.483], [5.31, 2.092, 10.082], [0.591, 5.041, 9.967], [8.805, 2.588, 9.244], [10.302, 3.617, 14.239], [3.7, 4.014, 5.804], [5.475, 8.343, 8.953], [0.086, 6.1, 15.237], [2.1, 6.478, 22.265], [5.598, -0.205, 23.793], [0.35, 0.108, 21.966], [5.596, 2.602, 23.73], [3.74, 0.716, 18.23], [9.101, 1.228, 22.26], [7.471, 0.283, 19.394], [6.713, -0.336, 15.033], [2.098, -0.205, 23.788], [6.94, 1.167, 16.261], [9.105, 6.662, 20.119], [5.601, 7.855, 23.739], [5.601, 6.479, 22.269], [4.457, 4.151, 18.883], [5.061, 2.116, 16.506], [3.851, 9.144, 23.364], [7.638, 7.201, 17.696], [0.351, 9.146, 23.362], [2.658, 9.665, 16.003], [3.849, 0.11, 21.972], [9.1, 5.043, 23.79], [5.595, 5.042, 23.792], [7.354, 7.887, 21.787], [0.317, 7.766, 19.622], [0.349, 5.362, 21.97], [3.629, 9.941, 19.728], [5.659, 6.422, 20.045], [2.098, 5.042, 23.786], [3.849, 5.362, 21.97], [2.096, 2.602, 23.725], [7.349, 5.363, 21.977], [1.988, 6.491, 20.083], [3.843, 2.632, 21.775], [0.347, 3.891, 23.355], [3.251, 6.055, 17.326], [0.349, 7.882, 21.784], [9.439, 4.349, 17.195], [10.357, 2.855, 16.255], [3.846, 3.892, 23.356], [5.598, 1.228, 22.263], [3.039, 6.97, 14.71], [6.98, 1.977, 18.283], [7.351, 9.145, 23.368], [3.906, 8.238, 18.579], [2.098, 1.227, 22.257], [7.254, 7.498, 19.658], [2.103, 7.853, 23.734], [9.098, 2.604, 23.729], [0.344, 2.633, 21.772], [4.992, 2.303, 18.626], [3.748, 6.106, 19.203], [0.41, 0.482, 19.442], [2.177, 1.044, 20.199], [7.348, 2.636, 21.777], [7.35, 0.113, 21.979], [9.101, 7.854, 23.742], [8.156, 7.032, 15.249], [5.514, 1.01, 20.13], [7.348, 3.893, 23.361], [7.025, 8.482, 16.028], [3.41, 7.892, 16.482], [5.285, 7.681, 15.802], [9.104, -0.204, 23.79], [9.407, 6.276, 16.778], [7.497, -0.428, 17.429], [8.644, 1.904, 15.772], [6.316, 9.187, 19.651], [1.823, 3.42, 16.068], [3.858, 7.886, 21.783], [1.653, 9.3, 19.44], [9.101, 6.481, 22.27], [9.768, 8.348, 13.365], [8.858, 3.91, 19.821], [0.242, 7.328, 17.703], [0.136, 9.841, 11.376], [1.0, 1.343, 14.601], [9.282, 6.208, 13.441], [9.472, 9.373, 19.397], [2.722, 1.331, 16.329], [9.134, 1.264, 20.107], [9.778, 7.236, 11.057], [10.314, 9.606, 15.695], [2.623, 9.908, 13.123], [0.584, 1.356, 17.605], [5.741, 4.855, 16.324], [1.869, 5.091, 14.512], [4.829, 6.735, 13.413]]}, "notes_on_the_results": {"known_limit": "Where our DFT code holds a lanthanide's 4f shell in the core, it uses pslibrary's PAW files with an added f projector. That projector was set by agreement with VASP, so a repeat in VASP isn't wholly independent. "}, "run_times": ["melt and quench of 2 cells with the learned potential PET-MAD, 64 runs (160 atoms): 2,003 to 4,885 s each on 4 vCPUs (AMD EPYC, Intel Xeon).", "r²SCAN relaxation in our DFT code, 125 runs (160 atoms): 117 to 984 s each on 16 vCPUs (AMD EPYC, Intel Xeon).", "HSE06 single point in our DFT code, 4 runs (160 atoms): 508 to 634 s each on 16 vCPUs (AMD EPYC)."]}